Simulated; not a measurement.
{"formula": "Pr2Te4O11", "space_group": "C2/c", "property": "relaxed structure and ground state", "method": {"name": "optB86b-vdW", "program": "VASP 6.6.1", "in_general": "The crystal is relaxed with density functional theory in VASP, a plane-wave PAW code, using optB86b-vdW, a nonlocal van der Waals functional, with spin. DFT starts from a learned potential's guess (PET-MAD or PET-OMat) where that lies near the starting structure, and from the starting structure too where the guess goes far. A few collinear magnetic orders are tried wherever a moment survives, and the relaxation keeps the starting symmetry unless such an order lowers it. All this is at 0 K, for perfectly ordered crystals, without zero-point energy, spin–orbit coupling or a Hubbard U. VASP gives the energies, forces and stresses, and our own optimiser moves the atoms and the cell, with the stress corrected for the finite cutoff.", "caveats": ["Holding 4f in the core can leave false steps in formation energy against La and Lu, which keep it in the valence. We haven't measured them in optB86b-vdW. A frozen 4f shell overstates the lanthanides' contraction. In our r²SCAN tests against measured cells, insulators' volumes were typically 2% too large with Pr or Nd and 1 to 2% too small with Dy to Tm, against 0.5% too large with Y, La or Lu.", "Pr's filled 4f level can really lie above the anions' bands, and narrow the gap greatly. Pr₂O₃'s measured optical gap is 3.9 eV (quoted by Boust et al., arXiv:2110.00400), while in our test HSE06 gave 5.3 with that shell frozen.", "Our PAW files hold the 4f electrons of Pr in the core, as those of a trivalent ion, so its 4f moments and levels are left out unless a method treats that shell by name."]}, "notes": ["Pr is calculated as trivalent, with its 4f electrons held in the core, so their moment and levels are left out."], "structure": {"cell": {"a": 12.729, "b": 5.246, "c": 16.358, "beta": 106.36}, "sites": [["Pr", "8f", 0.1184, 0.242, 0.0373], ["Te", "8f", 0.1226, 0.2311, 0.7046], ["Te", "8f", 0.1269, 0.2194, 0.3695], ["O", "4e", 0, 0.6341, 0.25], ["O", "8f", 0.0263, 0.0953, 0.6017], ["O", "8f", 0.0717, 0.3764, 0.4533], ["O", "8f", 0.1505, 0.4388, 0.1746], ["O", "8f", 0.207, 0.0409, 0.9413], ["O", "8f", 0.2489, 0.4336, 0.3685]], "relaxed_in": "optB86b-vdW", "starting_structure": "a measured one from the Crystallography Open Database", "before_relaxation": {"space_group": "C2/c", "cell": {"a": 12.688, "b": 5.236, "c": 16.292, "beta": 106.05}, "sites": [["Pr", "8f", 0.1189, 0.2442, 0.0376], ["Te", "8f", 0.1198, 0.2296, 0.703], ["Te", "8f", 0.1295, 0.2224, 0.3714], ["O", "4e", 0, 0.6458, 0.25], ["O", "8f", 0.0266, 0.0948, 0.6014], ["O", "8f", 0.0724, 0.3795, 0.4528], ["O", "8f", 0.1476, 0.4453, 0.1727], ["O", "8f", 0.2068, 0.0394, 0.9422], ["O", "8f", 0.2495, 0.4336, 0.3703]]}}, "values": {"volume_Å3_per_atom": 15.41, "density_g_per_cm3": 6.14, "formation_energy_eV_per_atom": -1.941, "band_gap_eV": 3.21, "least_direct_gap_eV": 3.37, "magnetic_order_without_4f_moments": "none"}, "measured": ["Measured at an unlisted temperature: a = 12.688 Å, b = 5.236 Å, c = 16.292 Å and β = 106.05° (Ijjaali et al., Journal of Alloys and Compounds 354, 115, 2003; COD 1531569). The relaxed volume is 0.8% larger. In the measured cell, the relaxed fractional coordinates put every atom within 0.07 Å of its measured place."], "notes_on_the_results": {"notes": ["Relaxed Pr₂Te₄O₁₁: space group C2/c, 34 atoms in the primitive cell, 15.41 Å³ per atom, 6.14 g/cm³", "Neighbours: Pr has 8 O at 2.40 to 2.61 Å [1 more O at 3.51 Å]. Te1 has 4 O (3 at 1.86 to 2.04 and 1 at 2.44 Å). Te2 has 3 O (2 at 1.90 and 1 at 1.92 Å) [TeO₃ trigonal pyramid]. O1 has 2 Te at 2.04 Å (139° apart). O2, O3 and O5 have 1 Te at 1.90 to 1.92 Å and 2 Pr at 2.41 to 2.61 Å. O4 has 1 Te at 1.86 Å and 1 Pr at 2.40 Å. O6 has 2 Te at 1.92 and 2.44 Å and 1 Pr at 2.53 Å. The shortest Pr–Pr distance is 3.87 Å.", "Formation energy: −1.941 eV per atom, from double hcp Pr (space group P6_3/mmc), trigonal Te (space group P3_121) and O₂ molecules.", "Holding 4f in the core can leave false steps in formation energy against La and Lu, which keep it in the valence. We haven't measured them in optB86b-vdW. A frozen 4f shell overstates the lanthanides' contraction. In our r²SCAN tests against measured cells, insulators' volumes were typically 2% too large with Pr or Nd and 1 to 2% too small with Dy to Tm, against 0.5% too large with Y, La or Lu. Pr's filled 4f level can really lie above the anions' bands, and narrow the gap greatly. Pr₂O₃'s measured optical gap is 3.9 eV (quoted by Boust et al., arXiv:2110.00400), while in our test HSE06 gave 5.3 with that shell frozen.", "Magnetism: no moments survive from a start with parallel spins. Pr's 4f moment is left out, since its 4f electrons are held in the core.", "Band gap (optB86b-vdW): 3.21 eV, indirect, from Γ to a point near k = (0, 0.54, 0). The least direct gap is 3.37 eV, at a point near k = (0, 0.55, 0). Here k is in the reciprocal axes of the conventional cell."]}, "run_times": {"this_calculation": ["The learned potential PET-OMat, first guess at the structure, which DFT may not use (34 atoms): 18 s on 4 vCPUs (AMD EPYC).", "VASP, optB86b-vdW single point, 2 runs (34 atoms): 2.5 min (12 k-points, spin-polarised, light settings) and 2.8 min (48 k-points) on 32 vCPUs.", "The learned potential PET-OMat, finite-difference Hessian to precondition DFT's relaxation (34 atoms): 24 s on 4 vCPUs (AMD EPYC).", "VASP, optB86b-vdW relaxation (34 atoms, 12 k-points, 5 steps): 4.9 min on 32 vCPUs (AMD EPYC).", "VASP, optB86b-vdW single point with band energies (34 atoms, 25 k-points, bands at 108 k-points): 8.3 min on 32 vCPUs (AMD EPYC).", "Together these used 9.9 vCPU-hours."]}}